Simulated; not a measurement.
{"formula": "Na3Mn2TiSe6", "space_group": "C2/m", "property": "plasma frequency and Fermi velocity", "method": {"name": "r²SCAN", "program": "The DFT code and BoltzTraP2 26.3.1", "known_error": "In our tests on 28 metals, its plasma frequencies missed the measured ones by 13% in the median and were mostly too high, most of all in the magnets Fe and FeSn, at 1.7 and 2.6 times the measured."}, "notes": ["BoltzTraP2 interpolated the bands from 5083 irreducible k-points. The sums over the Fermi surface are at 300 K, without spin–orbit coupling. The plasma frequency is Drude's, unscreened. All electrons are taken to have one mean free path λ, which isn't calculated. Correlations that make electrons heavier are left out.", "These are the figures of the magnetic order that is given, and can change much with that order.", "The remaining notes are on the crystal's structure and ground state.", "Without a U, r²SCAN can turn an insulating sulfide or selenide with moments into a metal, as r²SCAN did GaV₄S₈ in our tests, though most such metals had no gap in HSE06 either.", "r²SCAN can give a metal moments that are too large, or that the real one lacks, and can choose the wrong order."], "caution": "The crystal's structure or ground state is in some doubt; see the notes after the results.", "values": {"plasma_frequency_eV": 1.33, "rms_fermi_velocity_1e5_m_per_s": 2.21, "resistivity_times_mean_free_path_1e-16_ohm_m2": 65.5, "lowest_plasma_frequency_eV": 0.65, "highest_plasma_frequency_eV": 1.58, "resistivity_times_mean_free_path_along_best_axis_1e-16_ohm_m2": 48.1, "resistivity_times_mean_free_path_along_worst_axis_1e-16_ohm_m2": 206, "spin_polarisation_of_current_percent": 100}, "structure": {"cell": {"a": 6.57, "b": 11.554, "c": 7.175, "beta": 107.52}, "sites": [["Na", "2a", 0, 0, 0], ["Na", "4g", 0, 0.33, 0], ["Mn", "4h", 0, 0.1654, 0.5], ["Ti", "2d", 0, 0.5, 0.5], ["Se", "4i", 0.2486, 0, 0.7127], ["Se", "8j", 0.2358, 0.3376, 0.7092]], "relaxed_in": "r²SCAN", "starting_structure": "a calculated one from the Alexandria database"}, "ground_state": {"method": "r²SCAN", "program": "dft", "energy_above_hull_meV_per_atom": 5, "magnetic_order": "ferromagnetic", "kind_of_order_is_decided_in_this_method": false}, "notes_on_the_results": {"notes": ["The plasma frequency is 1.58 eV along a, 1.56 along b and 0.65 normal to the ab plane, with a root mean square of 1.33.", "The resistivity times λ is 48.1 × 10⁻¹⁶ Ω m² along b, 49.7 along a and 206 normal to the ab plane, with a harmonic mean of 65.5.", "The mean plasma frequency is 1.33 eV for the majority spin and 0.00 eV for the minority spin, which add in squares. In these sums the two spins have 0.30 and 0.00 states per eV and atom. With one relaxation time, the current's spin polarisation is 100%, in favour of the majority spin.", "The remaining notes are on the crystal's structure and ground state.", "The magnetic order is undecided, since the lowest states are too close to rank with confidence."]}, "run_times": {"this_property": ["r²SCAN single point with band energies, 18 runs (12 atoms, 8×8×8 k-mesh, spin-polarised): from 23 s (bands at 88 k-points) to 2.7 min (bands at 635 k-points) on 16 vCPUs, summing to 27 min.", "BoltzTraP2, band interpolation and Boltzmann transport, 4 runs (12 atoms, 8 bands): from 3 s (88 irreducible k-points) to 16 s (1,791 irreducible k-points) on 4 vCPUs (AMD EPYC), summing to 26 s.", "BoltzTraP2, band interpolation and Boltzmann transport (12 atoms, 8 bands, 5,083 irreducible k-points): 49 s on 32 vCPUs (AMD EPYC).", "Together these used 7.6 vCPU-hours."]}}